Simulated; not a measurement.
{"material": "amorphous Si₀.₆Hf₀.₄O₁.₂₂N₀.₅₂ on 4H-SiC", "family": "amorphous insulators on GaN and silicon carbide", "design": {"channel": "4H-SiC", "host": "Si", "guest": "Hf", "share": 0.4, "nitrogen": 0.3}, "what": "one periodic stack of amorphous Si₀.₆Hf₀.₄O₁.₂₂N₀.₅₂ and 4H-SiC(0001), with two interfaces", "formula": "Hf16C120H24N24O56Si144", "method": "Quenched from the melt with the learned potential PET-MAD, and partly relaxed in r²SCAN with the channel's inner planes held. The barriers use this stack's line-up, HSE06 edges for the channel, and dielectric-dependent PBE0 edges for the vibrating glass. The channel is two mirrored halves, whose backs are capped with hydrogen and face each other across a gap.", "check_against_measurements": {"summary": "Barriers for holes were compared with 18 photoemission values from three groups, mostly of simple oxides on GaN. A change of insulator within one group's values was 0.63 eV off, against 1.03 eV for predicting no change, but among the metal oxides alone it was hardly better than predicting no change. Barriers for electrons failed the same check (1.6 eV off, no better than no change), and oxynitrides, the interface's own dipole and the other properties are unchecked.", "properties": {"barrier for holes": {"bar": "missed, with an error in a change of 0.63 eV, where 0.5 was allowed and predicting no change gives 1.03", "least_change_taken_as_resolved": "0.65 eV"}}, "failed": {"barrier for electrons": "an error in a change of 1.63 eV, against a bar of 0.50 and 1.60 for predicting no change"}}, "known_limit": "Against 12 measured cases on GaN and SiC, ten of this method's conduction edges were within about 0.8 eV, as often high as low. MgO's was about 3 eV too low, and that of an oxide of Al and Ti 1.5 eV too high. So a change in the barrier for electrons between insulators was no better than predicting none.", "caveats": ["By our own rule, a cell is partly crystallised if its cations' strongest Bragg peak is over half a perfect crystal's. Glassy ones have 0.15 to 0.4 of it, and some lie between.", "The hybrid's gaps of these glasses can miss those of real films by about 2 eV either way. Silica's is 9.9 eV against a measured 8.9 (Afanas'ev and Stesmans, 2000), and MgO's barriers on GaN are 2.3 eV for holes and 0.1 for electrons, against a measured 1.2 and 2.8 (Supardan and colleagues, 2019)."], "against_photoemission": "This very pair wasn't compared. In the check's SiO₂ on 4H-SiC, the insulator's conduction edge over the channel's valence edge is 0.13 eV above one group's measured value, and the barrier for holes is 0.88 eV above one group's measured value. Nitrogen moves the valence edge, and this design may miss by another amount.", "quench_ps": 13.8, "partly_crystallised": false, "strongest_bragg_peak_of_the_cations": 0.226, "barriers_ev": {"electrons": 1.433, "holes": 1.275}, "r2scan_gap_at_one_k_point_ev": 2.878, "largest_force_left_ev_angstrom": 0.433, "structure_from_learned_potential": {"lattice_angstrom": [[9.228, 5.328, 0.0], [-9.228, 5.328, 0.0], [0.0, 0.0, 46.592]], "sites_fractional": [["Si", 0.9913, 0.5059, 0.5912], ["Si", 0.1721, 0.8398, 0.5879], ["Si", 0.004, 0.0056, 0.5852], ["Si", 0.1645, 0.3404, 0.5908], ["Si", 0.3253, 0.6639, 0.5886], ["Si", 0.3286, 0.1698, 0.5882], ["Si", 0.5022, 0.5048, 0.5874], ["Si", 0.6714, 0.8361, 0.5879], ["Si", 0.5074, 0.0042, 0.5884], ["Si", 0.6558, 0.33, 0.5891], ["Si", 0.8364, 0.6728, 0.5856], ["Si", 0.8358, 0.1662, 0.5891], ["C", 0.1614, 0.6673, 0.575], ["C", 0.3391, 0.0056, 0.575], ["C", 0.1664, 0.1747, 0.5744], ["C", 0.3324, 0.5015, 0.5753], ["C", 0.4988, 0.8315, 0.5764], ["C", 0.4968, 0.3353, 0.5743], ["C", 0.6682, 0.6708, 0.5739], ["C", 0.8339, 0.002, 0.5733], ["C", 0.6709, 0.1711, 0.5752], ["C", 0.8263, 0.4984, 0.5758], ["C", 0.0052, 0.839, 0.5735], ["C", 0.998, 0.3393, 0.5768], ["Si", 0.1652, 0.6661, 0.5345], ["Si", 0.3347, 0.0011, 0.5344], ["Si", 0.1669, 0.169, 0.5341], ["Si", 0.3325, 0.4996, 0.5345], ["Si", 0.4993, 0.8326, 0.5347], ["Si", 0.4994, 0.3335, 0.534], ["Si", 0.6667, 0.6675, 0.5336], ["Si", 0.8332, 0.0005, 0.5335], ["Si", 0.6678, 0.1679, 0.5344], ["Si", 0.8322, 0.4986, 0.5345], ["Si", 0.0013, 0.8345, 0.5335], ["Si", 0.9997, 0.3348, 0.5352], ["C", 0.1667, 0.5, 0.5207], ["C", 0.3333, 0.8333, 0.5207], ["C", 0.1667, 1.0, 0.5207], ["C", 0.3333, 0.3333, 0.5207], ["C", 0.5, 0.6667, 0.5207], ["C", 0.5, 0.1667, 0.5207], ["C", 0.6667, 0.5, 0.5207], ["C", 0.8333, 0.8333, 0.5207], ["C", 0.6667, 1.0, 0.5207], ["C", 0.8333, 0.3333, 0.5207], ["C", 0.0, 0.6667, 0.5207], ["C", 0.0, 0.1667, 0.5207], ["Si", 0.1667, 0.5, 0.4801], ["Si", 0.3333, 0.8333, 0.4801], ["Si", 0.1667, 1.0, 0.4801], ["Si", 0.3333, 0.3333, 0.4801], ["Si", 0.5, 0.6667, 0.4801], ["Si", 0.5, 0.1667, 0.4801], ["Si", 0.6667, 0.5, 0.4801], ["Si", 0.8333, 0.8333, 0.4801], ["Si", 0.6667, 1.0, 0.4801], ["Si", 0.8333, 0.3333, 0.4801], ["Si", 0.0, 0.6667, 0.4801], ["Si", 0.0, 0.1667, 0.4801], ["C", 0.1667, 0.6667, 0.4666], ["C", 0.3333, 0.0, 0.4666], ["C", 0.1667, 0.1667, 0.4666], ["C", 0.3333, 0.5, 0.4666], ["C", 0.5, 0.8333, 0.4666], ["C", 0.5, 0.3333, 0.4666], ["C", 0.6667, 0.6667, 0.4666], ["C", 0.8333, 0.0, 0.4666], ["C", 0.6667, 0.1667, 0.4666], ["C", 0.8333, 0.5, 0.4666], ["C", 0.0, 0.8333, 0.4666], ["C", 0.0, 0.3333, 0.4666], ["Si", 0.1667, 0.6667, 0.426], ["Si", 0.3333, 0.0, 0.426], ["Si", 0.1667, 0.1667, 0.426], ["Si", 0.3333, 0.5, 0.426], ["Si", 0.5, 0.8333, 0.426], ["Si", 0.5, 0.3333, 0.426], ["Si", 0.6667, 0.6667, 0.426], ["Si", 0.8333, 0.0, 0.426], ["Si", 0.6667, 0.1667, 0.426], ["Si", 0.8333, 0.5, 0.426], ["Si", 0.0, 0.8333, 0.426], ["Si", 0.0, 0.3333, 0.426], ["C", 1.0, 0.5, 0.4127], ["C", 0.1667, 0.8333, 0.4127], ["C", 0.0, 0.0, 0.4127], ["C", 0.1667, 0.3333, 0.4127], ["C", 0.3333, 0.6667, 0.4127], ["C", 0.3333, 0.1667, 0.4127], ["C", 0.5, 0.5, 0.4127], ["C", 0.6667, 0.8333, 0.4127], ["C", 0.5, 1.0, 0.4127], ["C", 0.6667, 0.3333, 0.4127], ["C", 0.8333, 0.6667, 0.4127], ["C", 0.8333, 0.1667, 0.4127], ["Si", 1.0, 0.5, 0.372], ["Si", 0.1667, 0.8333, 0.372], ["Si", 0.0, 0.0, 0.372], ["Si", 0.1667, 0.3333, 0.372], ["Si", 0.3333, 0.6667, 0.372], ["Si", 0.3333, 0.1667, 0.372], ["Si", 0.5, 0.5, 0.372], ["Si", 0.6667, 0.8333, 0.372], ["Si", 0.5, 1.0, 0.372], ["Si", 0.6667, 0.3333, 0.372], ["Si", 0.8333, 0.6667, 0.372], ["Si", 0.8333, 0.1667, 0.372], ["C", 0.1667, 0.6667, 0.3585], ["C", 0.3333, 0.0, 0.3585], ["C", 0.1667, 0.1667, 0.3585], ["C", 0.3333, 0.5, 0.3585], ["C", 0.5, 0.8333, 0.3585], ["C", 0.5, 0.3333, 0.3585], ["C", 0.6667, 0.6667, 0.3585], ["C", 0.8333, 0.0, 0.3585], ["C", 0.6667, 0.1667, 0.3585], ["C", 0.8333, 0.5, 0.3585], ["C", 0.0, 0.8333, 0.3585], ["C", 0.0, 0.3333, 0.3585], ["H", 0.1667, 0.6667, 0.3355], ["H", 0.3333, 0.0, 0.3355], ["H", 0.1667, 0.1667, 0.3355], ["H", 0.3333, 0.5, 0.3355], ["H", 0.5, 0.8333, 0.3355], ["H", 0.5, 0.3333, 0.3355], ["H", 0.6667, 0.6667, 0.3355], ["H", 0.8333, 0.0, 0.3355], ["H", 0.6667, 0.1667, 0.3355], ["H", 0.8333, 0.5, 0.3355], ["H", 0.0, 0.8333, 0.3355], ["H", 0.0, 0.3333, 0.3355], ["Si", 0.0022, 0.4982, 0.9996], ["Si", 0.1671, 0.8325, 0.9991], ["Si", 0.9975, 0.003, 0.9989], ["Si", 0.1664, 0.3329, 0.0041], ["Si", 0.334, 0.6677, 0.0012], ["Si", 0.328, 0.1629, 0.0015], ["Si", 0.4946, 0.5018, 0.9981], ["Si", 0.6706, 0.8342, 0.9993], ["Si", 0.4981, 0.0011, 0.0001], ["Si", 0.6648, 0.3323, 0.0004], ["Si", 0.8307, 0.6639, 0.9997], ["Si", 0.8303, 0.1641, 0.0006], ["C", 0.1656, 0.6661, 0.0136], ["C", 0.3314, 0.9987, 0.014], ["C", 0.1634, 0.1639, 0.015], ["C", 0.3325, 0.5013, 0.0146], ["C", 0.502, 0.8352, 0.0129], ["C", 0.4974, 0.334, 0.0123], ["C", 0.664, 0.6645, 0.0132], ["C", 0.8331, 0.0004, 0.0141], ["C", 0.6655, 0.1669, 0.0137], ["C", 0.8336, 0.4983, 0.0126], ["C", 0.9989, 0.8343, 0.0115], ["C", 0.9972, 0.331, 0.0139], ["Si", 0.1663, 0.6666, 0.054], ["Si", 0.3329, 0.9995, 0.0542], ["Si", 0.1655, 0.1653, 0.0549], ["Si", 0.3341, 0.5008, 0.0547], ["Si", 0.5006, 0.8338, 0.0538], ["Si", 0.4998, 0.334, 0.0537], ["Si", 0.6659, 0.6662, 0.0537], ["Si", 0.8335, 0.9998, 0.0542], ["Si", 0.6664, 0.1665, 0.0542], ["Si", 0.8335, 0.4997, 0.0538], ["Si", 0.9998, 0.8339, 0.0532], ["Si", 0.999, 0.3329, 0.0545], ["C", 0.1667, 0.5, 0.0674], ["C", 0.3333, 0.8333, 0.0674], ["C", 0.1667, 1.0, 0.0674], ["C", 0.3333, 0.3333, 0.0674], ["C", 0.5, 0.6667, 0.0674], ["C", 0.5, 0.1667, 0.0674], ["C", 0.6667, 0.5, 0.0674], ["C", 0.8333, 0.8333, 0.0674], ["C", 0.6667, 1.0, 0.0674], ["C", 0.8333, 0.3333, 0.0674], ["C", 0.0, 0.6667, 0.0674], ["C", 0.0, 0.1667, 0.0674], ["Si", 0.1667, 0.5, 0.1081], ["Si", 0.3333, 0.8333, 0.1081], ["Si", 0.1667, 1.0, 0.1081], ["Si", 0.3333, 0.3333, 0.1081], ["Si", 0.5, 0.6667, 0.1081], ["Si", 0.5, 0.1667, 0.1081], ["Si", 0.6667, 0.5, 0.1081], ["Si", 0.8333, 0.8333, 0.1081], ["Si", 0.6667, 1.0, 0.1081], ["Si", 0.8333, 0.3333, 0.1081], ["Si", 0.0, 0.6667, 0.1081], ["Si", 0.0, 0.1667, 0.1081], ["C", 0.1667, 0.6667, 0.1216], ["C", 0.3333, 0.0, 0.1216], ["C", 0.1667, 0.1667, 0.1216], ["C", 0.3333, 0.5, 0.1216], ["C", 0.5, 0.8333, 0.1216], ["C", 0.5, 0.3333, 0.1216], ["C", 0.6667, 0.6667, 0.1216], ["C", 0.8333, 0.0, 0.1216], ["C", 0.6667, 0.1667, 0.1216], ["C", 0.8333, 0.5, 0.1216], ["C", 0.0, 0.8333, 0.1216], ["C", 0.0, 0.3333, 0.1216], ["Si", 0.1667, 0.6667, 0.1621], ["Si", 0.3333, 0.0, 0.1621], ["Si", 0.1667, 0.1667, 0.1621], ["Si", 0.3333, 0.5, 0.1621], ["Si", 0.5, 0.8333, 0.1621], ["Si", 0.5, 0.3333, 0.1621], ["Si", 0.6667, 0.6667, 0.1621], ["Si", 0.8333, 0.0, 0.1621], ["Si", 0.6667, 0.1667, 0.1621], ["Si", 0.8333, 0.5, 0.1621], ["Si", 0.0, 0.8333, 0.1621], ["Si", 0.0, 0.3333, 0.1621], ["C", 1.0, 0.5, 0.1755], ["C", 0.1667, 0.8333, 0.1755], ["C", 0.0, 0.0, 0.1755], ["C", 0.1667, 0.3333, 0.1755], ["C", 0.3333, 0.6667, 0.1755], ["C", 0.3333, 0.1667, 0.1755], ["C", 0.5, 0.5, 0.1755], ["C", 0.6667, 0.8333, 0.1755], ["C", 0.5, 1.0, 0.1755], ["C", 0.6667, 0.3333, 0.1755], ["C", 0.8333, 0.6667, 0.1755], ["C", 0.8333, 0.1667, 0.1755], ["Si", 1.0, 0.5, 0.2162], ["Si", 0.1667, 0.8333, 0.2162], ["Si", 0.0, 0.0, 0.2162], ["Si", 0.1667, 0.3333, 0.2162], ["Si", 0.3333, 0.6667, 0.2162], ["Si", 0.3333, 0.1667, 0.2162], ["Si", 0.5, 0.5, 0.2162], ["Si", 0.6667, 0.8333, 0.2162], ["Si", 0.5, 1.0, 0.2162], ["Si", 0.6667, 0.3333, 0.2162], ["Si", 0.8333, 0.6667, 0.2162], ["Si", 0.8333, 0.1667, 0.2162], ["C", 0.1667, 0.6667, 0.2297], ["C", 0.3333, 0.0, 0.2297], ["C", 0.1667, 0.1667, 0.2297], ["C", 0.3333, 0.5, 0.2297], ["C", 0.5, 0.8333, 0.2297], ["C", 0.5, 0.3333, 0.2297], ["C", 0.6667, 0.6667, 0.2297], ["C", 0.8333, 0.0, 0.2297], ["C", 0.6667, 0.1667, 0.2297], ["C", 0.8333, 0.5, 0.2297], ["C", 0.0, 0.8333, 0.2297], ["C", 0.0, 0.3333, 0.2297], ["H", 0.1667, 0.6667, 0.2527], ["H", 0.3333, 0.0, 0.2527], ["H", 0.1667, 0.1667, 0.2527], ["H", 0.3333, 0.5, 0.2527], ["H", 0.5, 0.8333, 0.2527], ["H", 0.5, 0.3333, 0.2527], ["H", 0.6667, 0.6667, 0.2527], ["H", 0.8333, 0.0, 0.2527], ["H", 0.6667, 0.1667, 0.2527], ["H", 0.8333, 0.5, 0.2527], ["H", 0.0, 0.8333, 0.2527], ["H", 0.0, 0.3333, 0.2527], ["Hf", 0.2292, 0.8728, 0.6632], ["Si", 0.9932, 0.8969, 0.6828], ["O", 0.0694, 0.3666, 0.9196], ["N", 0.4353, 0.3457, 0.6675], ["O", 0.5216, 0.5241, 0.622], ["N", 0.0027, 0.0407, 0.9607], ["O", 0.2989, 0.1541, 0.9664], ["N", 0.181, 0.0288, 0.6798], ["O", 0.1798, 0.3267, 0.9687], ["O", 0.7946, 0.5, 0.7621], ["N", 0.4907, 0.0114, 0.9633], ["Si", 0.575, 0.1663, 0.9465], ["O", 0.3334, 0.9611, 0.7678], ["Si", 0.6615, 0.0374, 0.8347], ["N", 0.9241, 0.3497, 0.7126], ["N", 0.482, 0.5152, 0.9613], ["Si", 0.64, 0.9061, 0.8961], ["O", 0.8426, 0.1347, 0.6241], ["O", 0.6952, 0.0687, 0.6755], ["O", 0.0406, 0.3146, 0.8556], ["O", 0.4694, 0.6207, 0.8314], ["N", 0.7043, 0.8482, 0.9631], ["Hf", 0.4127, 0.4275, 0.8076], ["O", 0.469, 0.1098, 0.6645], ["O", 0.6497, 0.5486, 0.9052], ["Si", 0.3467, 0.5638, 0.7529], ["O", 0.7095, 0.922, 0.824], ["Hf", 0.6681, 0.6553, 0.9424], ["Si", 0.3881, 0.693, 0.6766], ["N", 0.5732, 0.1898, 0.9116], ["Si", 0.7874, 0.6215, 0.7823], ["Si", 0.8897, 0.6142, 0.6471], ["Si", 0.916, 0.3445, 0.8438], ["O", 0.7245, 0.7551, 0.7159], ["O", 0.2839, 0.9066, 0.7134], ["Si", 0.856, 0.8691, 0.7371], ["O", 0.2015, 0.7748, 0.8182], ["O", 0.0909, 0.0728, 0.8817], ["Hf", 0.7509, 0.3292, 0.7367], ["Si", 0.0267, 0.4876, 0.93], ["N", 0.5167, 0.6352, 0.6739], ["N", 0.339, 0.3439, 0.8518], ["O", 0.8467, 0.0167, 0.7354], ["O", 0.8168, 0.6465, 0.9649], ["O", 0.5055, 0.8392, 0.9185], ["O", 0.2904, 0.4452, 0.7789], ["Hf", 0.7163, 0.4012, 0.8957], ["O", 0.5944, 0.4033, 0.8595], ["O", 0.0031, 0.0162, 0.621], ["O", 0.2913, 0.6387, 0.6233], ["O", 0.1871, 0.6254, 0.9222], ["Si", 0.0327, 0.671, 0.8276], ["N", 0.1529, 0.3552, 0.6285], ["Hf", 0.167, 0.2835, 0.8809], ["O", 0.1885, 0.8518, 0.6223], ["Si", 0.549, 0.0129, 0.6571], ["Si", 0.1976, 0.999, 0.7168], ["O", 0.549, 0.0203, 0.6223], ["N", 0.6044, 0.0068, 0.8715], ["O", 0.8172, 0.7862, 0.7682], ["Si", 0.5544, 0.6687, 0.71], ["O", 0.6269, 0.1111, 0.7414], ["O", 0.7927, 0.0062, 0.9151], ["O", 0.6077, 0.3486, 0.7155], ["Si", 0.4681, 0.236, 0.6441], ["O", 0.1826, 0.8302, 0.9646], ["O", 0.6443, 0.7692, 0.8826], ["N", 0.4524, 0.7415, 0.7664], ["O", 0.3581, 0.5123, 0.8969], ["N", 0.0105, 0.899, 0.7207], ["N", 0.1147, 0.2779, 0.6924], ["N", 0.62, 0.5716, 0.7954], ["O", 0.0138, 0.484, 0.9652], ["O", 0.6551, 0.3148, 0.9645], ["O", 0.8243, 0.355, 0.8699], ["O", 0.7047, 0.8516, 0.6233], ["Hf", 0.3277, 0.8265, 0.937], ["O", 0.8549, 0.6855, 0.6199], ["Hf", 0.1606, 0.9508, 0.8655], ["O", 0.9891, 0.4995, 0.8274], ["O", 0.8187, 0.1469, 0.9649], ["Hf", 0.3302, 0.9851, 0.8089], ["Hf", 0.5946, 0.7542, 0.7988], ["O", 0.0229, 0.7369, 0.8591], ["Si", 0.4419, 0.2621, 0.8469], ["N", 0.907, 0.9896, 0.6704], ["Hf", 0.1732, 0.2046, 0.6551], ["Si", 0.4805, 0.0531, 0.8854], ["Si", 0.1733, 0.1805, 0.9522], ["Hf", 0.4475, 0.9165, 0.7424], ["O", 0.2405, 0.2655, 0.9228], ["N", 0.4546, 0.5212, 0.7309], ["N", 0.9993, 0.7487, 0.6699], ["Si", 0.8498, 0.9917, 0.6362], ["O", 0.7213, 0.5412, 0.6617], ["O", 0.5222, 0.0021, 0.8155], ["N", 0.4106, 0.8474, 0.664], ["O", 0.2019, 0.5228, 0.7334], ["O", 0.6193, 0.3114, 0.6244], ["Si", 0.5589, 0.5222, 0.6554], ["Hf", 0.5208, 0.5593, 0.8707], ["Si", 0.8296, 0.0115, 0.9492], ["O", 0.8905, 0.4971, 0.9194], ["O", 0.287, 0.1514, 0.7334], ["Si", 0.1096, 0.4305, 0.7047], ["O", 0.3348, 0.6653, 0.9659], ["N", 0.4002, 0.0997, 0.8597], ["Si", 0.1462, 0.5089, 0.6405], ["N", 0.9896, 0.523, 0.6303], ["O", 0.9159, 0.678, 0.8059], ["N", 0.3174, 0.1749, 0.6244], ["O", 0.4595, 0.7567, 0.7105], ["O", 0.3223, 0.9305, 0.9005], ["Hf", 0.8789, 0.1369, 0.7003], ["O", 0.7937, 0.2006, 0.8268], ["Hf", 0.421, 0.3317, 0.7128], ["O", 0.4416, 0.2484, 0.8114], ["O", 0.1683, 0.0069, 0.8265], ["N", 0.2008, 0.562, 0.6762], ["Hf", 0.2917, 0.493, 0.937]]}, "structure_after_r2scan": {"lattice_angstrom": [[9.228, 5.328, 0.0], [-9.228, 5.328, 0.0], [0.0, 0.0, 46.592]], "sites_fractional": [["Si", 0.9938, 0.5031, 0.591], ["Si", 0.1744, 0.8379, 0.5877], ["Si", 0.0051, 0.0032, 0.5852], ["Si", 0.1665, 0.3373, 0.5906], ["Si", 0.3272, 0.6616, 0.5883], ["Si", 0.3307, 0.1674, 0.5881], ["Si", 0.5045, 0.5028, 0.5874], ["Si", 0.673, 0.8344, 0.5879], ["Si", 0.5087, 0.0015, 0.5881], ["Si", 0.6573, 0.3273, 0.5887], ["Si", 0.8381, 0.6703, 0.5859], ["Si", 0.8373, 0.1637, 0.589], ["C", 0.1633, 0.6657, 0.5748], ["C", 0.3406, 0.0038, 0.5748], ["C", 0.1677, 0.1719, 0.5744], ["C", 0.3348, 0.4998, 0.5752], ["C", 0.5, 0.8294, 0.5762], ["C", 0.4983, 0.3338, 0.5741], ["C", 0.6702, 0.6691, 0.5741], ["C", 0.8353, 0.0001, 0.5733], ["C", 0.6722, 0.1689, 0.5751], ["C", 0.828, 0.4963, 0.5757], ["C", 0.0063, 0.837, 0.5737], ["C", 0.9996, 0.3369, 0.5767], ["Si", 0.1655, 0.6659, 0.5345], ["Si", 0.3351, 0.0008, 0.5343], ["Si", 0.1672, 0.1686, 0.5341], ["Si", 0.3331, 0.4992, 0.5345], ["Si", 0.4996, 0.832, 0.5347], ["Si", 0.4996, 0.3332, 0.5341], ["Si", 0.6671, 0.6673, 0.5338], ["Si", 0.8334, 0.0, 0.5335], ["Si", 0.6682, 0.1677, 0.5344], ["Si", 0.8323, 0.4982, 0.5346], ["Si", 0.0016, 0.8342, 0.5336], ["Si", 0.9998, 0.3343, 0.5352], ["C", 0.1667, 0.5, 0.5207], ["C", 0.3333, 0.8333, 0.5207], ["C", 0.1667, 1.0, 0.5207], ["C", 0.3333, 0.3333, 0.5207], ["C", 0.5, 0.6667, 0.5207], ["C", 0.5, 0.1667, 0.5207], ["C", 0.6667, 0.5, 0.5207], ["C", 0.8333, 0.8333, 0.5207], ["C", 0.6667, 1.0, 0.5207], ["C", 0.8333, 0.3333, 0.5207], ["C", 0.0, 0.6667, 0.5207], ["C", 0.0, 0.1667, 0.5207], ["Si", 0.1667, 0.5, 0.4801], ["Si", 0.3333, 0.8333, 0.4801], ["Si", 0.1667, 1.0, 0.4801], ["Si", 0.3333, 0.3333, 0.4801], ["Si", 0.5, 0.6667, 0.4801], ["Si", 0.5, 0.1667, 0.4801], ["Si", 0.6667, 0.5, 0.4801], ["Si", 0.8333, 0.8333, 0.4801], ["Si", 0.6667, 1.0, 0.4801], ["Si", 0.8333, 0.3333, 0.4801], ["Si", 0.0, 0.6667, 0.4801], ["Si", 0.0, 0.1667, 0.4801], ["C", 0.1667, 0.6667, 0.4666], ["C", 0.3333, 0.0, 0.4666], ["C", 0.1667, 0.1667, 0.4666], ["C", 0.3333, 0.5, 0.4666], ["C", 0.5, 0.8333, 0.4666], ["C", 0.5, 0.3333, 0.4666], ["C", 0.6667, 0.6667, 0.4666], ["C", 0.8333, 0.0, 0.4666], ["C", 0.6667, 0.1667, 0.4666], ["C", 0.8333, 0.5, 0.4666], ["C", 0.0, 0.8333, 0.4666], ["C", 0.0, 0.3333, 0.4666], ["Si", 0.1667, 0.6667, 0.426], ["Si", 0.3333, 0.0, 0.426], ["Si", 0.1667, 0.1667, 0.426], ["Si", 0.3333, 0.5, 0.426], ["Si", 0.5, 0.8333, 0.426], ["Si", 0.5, 0.3333, 0.426], ["Si", 0.6667, 0.6667, 0.426], ["Si", 0.8333, 0.0, 0.426], ["Si", 0.6667, 0.1667, 0.426], ["Si", 0.8333, 0.5, 0.426], ["Si", 0.0, 0.8333, 0.426], ["Si", 0.0, 0.3333, 0.426], ["C", 1.0, 0.5, 0.4127], ["C", 0.1667, 0.8333, 0.4127], ["C", 0.0, 0.0, 0.4127], ["C", 0.1667, 0.3333, 0.4127], ["C", 0.3333, 0.6667, 0.4127], ["C", 0.3333, 0.1667, 0.4127], ["C", 0.5, 0.5, 0.4127], ["C", 0.6667, 0.8333, 0.4127], ["C", 0.5, 1.0, 0.4127], ["C", 0.6667, 0.3333, 0.4127], ["C", 0.8333, 0.6667, 0.4127], ["C", 0.8333, 0.1667, 0.4127], ["Si", 1.0, 0.5, 0.372], ["Si", 0.1667, 0.8333, 0.372], ["Si", 0.0, 0.0, 0.372], ["Si", 0.1667, 0.3333, 0.372], ["Si", 0.3333, 0.6667, 0.372], ["Si", 0.3333, 0.1667, 0.372], ["Si", 0.5, 0.5, 0.372], ["Si", 0.6667, 0.8333, 0.372], ["Si", 0.5, 1.0, 0.372], ["Si", 0.6667, 0.3333, 0.372], ["Si", 0.8333, 0.6667, 0.372], ["Si", 0.8333, 0.1667, 0.372], ["C", 0.1667, 0.6667, 0.3585], ["C", 0.3333, 0.0, 0.3585], ["C", 0.1667, 0.1667, 0.3585], ["C", 0.3333, 0.5, 0.3585], ["C", 0.5, 0.8333, 0.3585], ["C", 0.5, 0.3333, 0.3585], ["C", 0.6667, 0.6667, 0.3585], ["C", 0.8333, 0.0, 0.3585], ["C", 0.6667, 0.1667, 0.3585], ["C", 0.8333, 0.5, 0.3585], ["C", 0.0, 0.8333, 0.3585], ["C", 0.0, 0.3333, 0.3585], ["H", 0.1667, 0.6667, 0.3355], ["H", 0.3333, 0.0, 0.3355], ["H", 0.1667, 0.1667, 0.3355], ["H", 0.3333, 0.5, 0.3355], ["H", 0.5, 0.8333, 0.3355], ["H", 0.5, 0.3333, 0.3355], ["H", 0.6667, 0.6667, 0.3355], ["H", 0.8333, 0.0, 0.3355], ["H", 0.6667, 0.1667, 0.3355], ["H", 0.8333, 0.5, 0.3355], ["H", 0.0, 0.8333, 0.3355], ["H", 0.0, 0.3333, 0.3355], ["Si", 0.001, 0.5003, 0.9999], ["Si", 0.1665, 0.8317, 0.999], ["Si", 0.9972, 0.003, 0.9996], ["Si", 0.167, 0.333, 0.0037], ["Si", 0.3322, 0.6651, 0.001], ["Si", 0.3278, 0.1617, 0.0009], ["Si", 0.4942, 0.5008, 0.9972], ["Si", 0.6686, 0.8301, 0.9991], ["Si", 0.4955, 0.9975, 0.0008], ["Si", 0.6659, 0.3296, 0.9996], ["Si", 0.8288, 0.6617, 0.9991], ["Si", 0.8259, 0.1629, 0.0011], ["C", 0.1652, 0.6658, 0.0138], ["C", 0.3297, 0.9977, 0.0141], ["C", 0.1638, 0.1643, 0.0151], ["C", 0.3322, 0.5, 0.0144], ["C", 0.5004, 0.8319, 0.0131], ["C", 0.4981, 0.3325, 0.0112], ["C", 0.6633, 0.6624, 0.0132], ["C", 0.8311, 0.0003, 0.0137], ["C", 0.6637, 0.1648, 0.0143], ["C", 0.8323, 0.4972, 0.0127], ["C", 0.9976, 0.833, 0.0112], ["C", 0.9957, 0.33, 0.0129], ["Si", 0.1664, 0.6668, 0.054], ["Si", 0.3325, 0.9993, 0.0542], ["Si", 0.1658, 0.1655, 0.0548], ["Si", 0.3342, 0.5007, 0.0545], ["Si", 0.5003, 0.8329, 0.0538], ["Si", 0.5, 0.3338, 0.0531], ["Si", 0.6654, 0.6655, 0.0535], ["Si", 0.8328, 0.9997, 0.0541], ["Si", 0.6661, 0.1662, 0.0545], ["Si", 0.8329, 0.4995, 0.0537], ["Si", 0.9995, 0.8334, 0.0531], ["Si", 0.9987, 0.3326, 0.0541], ["C", 0.1667, 0.5, 0.0674], ["C", 0.3333, 0.8333, 0.0674], ["C", 0.1667, 1.0, 0.0674], ["C", 0.3333, 0.3333, 0.0674], ["C", 0.5, 0.6667, 0.0674], ["C", 0.5, 0.1667, 0.0674], ["C", 0.6667, 0.5, 0.0674], ["C", 0.8333, 0.8333, 0.0674], ["C", 0.6667, 1.0, 0.0674], ["C", 0.8333, 0.3333, 0.0674], ["C", 0.0, 0.6667, 0.0674], ["C", 0.0, 0.1667, 0.0674], ["Si", 0.1667, 0.5, 0.1081], ["Si", 0.3333, 0.8333, 0.1081], ["Si", 0.1667, 1.0, 0.1081], ["Si", 0.3333, 0.3333, 0.1081], ["Si", 0.5, 0.6667, 0.1081], ["Si", 0.5, 0.1667, 0.1081], ["Si", 0.6667, 0.5, 0.1081], ["Si", 0.8333, 0.8333, 0.1081], ["Si", 0.6667, 1.0, 0.1081], ["Si", 0.8333, 0.3333, 0.1081], ["Si", 0.0, 0.6667, 0.1081], ["Si", 0.0, 0.1667, 0.1081], ["C", 0.1667, 0.6667, 0.1216], ["C", 0.3333, 0.0, 0.1216], ["C", 0.1667, 0.1667, 0.1216], ["C", 0.3333, 0.5, 0.1216], ["C", 0.5, 0.8333, 0.1216], ["C", 0.5, 0.3333, 0.1216], ["C", 0.6667, 0.6667, 0.1216], ["C", 0.8333, 0.0, 0.1216], ["C", 0.6667, 0.1667, 0.1216], ["C", 0.8333, 0.5, 0.1216], ["C", 0.0, 0.8333, 0.1216], ["C", 0.0, 0.3333, 0.1216], ["Si", 0.1667, 0.6667, 0.1621], ["Si", 0.3333, 0.0, 0.1621], ["Si", 0.1667, 0.1667, 0.1621], ["Si", 0.3333, 0.5, 0.1621], ["Si", 0.5, 0.8333, 0.1621], ["Si", 0.5, 0.3333, 0.1621], ["Si", 0.6667, 0.6667, 0.1621], ["Si", 0.8333, 0.0, 0.1621], ["Si", 0.6667, 0.1667, 0.1621], ["Si", 0.8333, 0.5, 0.1621], ["Si", 0.0, 0.8333, 0.1621], ["Si", 0.0, 0.3333, 0.1621], ["C", 1.0, 0.5, 0.1755], ["C", 0.1667, 0.8333, 0.1755], ["C", 0.0, 0.0, 0.1755], ["C", 0.1667, 0.3333, 0.1755], ["C", 0.3333, 0.6667, 0.1755], ["C", 0.3333, 0.1667, 0.1755], ["C", 0.5, 0.5, 0.1755], ["C", 0.6667, 0.8333, 0.1755], ["C", 0.5, 1.0, 0.1755], ["C", 0.6667, 0.3333, 0.1755], ["C", 0.8333, 0.6667, 0.1755], ["C", 0.8333, 0.1667, 0.1755], ["Si", 1.0, 0.5, 0.2162], ["Si", 0.1667, 0.8333, 0.2162], ["Si", 0.0, 0.0, 0.2162], ["Si", 0.1667, 0.3333, 0.2162], ["Si", 0.3333, 0.6667, 0.2162], ["Si", 0.3333, 0.1667, 0.2162], ["Si", 0.5, 0.5, 0.2162], ["Si", 0.6667, 0.8333, 0.2162], ["Si", 0.5, 1.0, 0.2162], ["Si", 0.6667, 0.3333, 0.2162], ["Si", 0.8333, 0.6667, 0.2162], ["Si", 0.8333, 0.1667, 0.2162], ["C", 0.1667, 0.6667, 0.2297], ["C", 0.3333, 0.0, 0.2297], ["C", 0.1667, 0.1667, 0.2297], ["C", 0.3333, 0.5, 0.2297], ["C", 0.5, 0.8333, 0.2297], ["C", 0.5, 0.3333, 0.2297], ["C", 0.6667, 0.6667, 0.2297], ["C", 0.8333, 0.0, 0.2297], ["C", 0.6667, 0.1667, 0.2297], ["C", 0.8333, 0.5, 0.2297], ["C", 0.0, 0.8333, 0.2297], ["C", 0.0, 0.3333, 0.2297], ["H", 0.1667, 0.6667, 0.2527], ["H", 0.3333, 0.0, 0.2527], ["H", 0.1667, 0.1667, 0.2527], ["H", 0.3333, 0.5, 0.2527], ["H", 0.5, 0.8333, 0.2527], ["H", 0.5, 0.3333, 0.2527], ["H", 0.6667, 0.6667, 0.2527], ["H", 0.8333, 0.0, 0.2527], ["H", 0.6667, 0.1667, 0.2527], ["H", 0.8333, 0.5, 0.2527], ["H", 0.0, 0.8333, 0.2527], ["H", 0.0, 0.3333, 0.2527], ["Hf", 0.2351, 0.8616, 0.6629], ["Si", 0.001, 0.8907, 0.6823], ["O", 0.0649, 0.3705, 0.9234], ["N", 0.4425, 0.3384, 0.6674], ["O", 0.5251, 0.5188, 0.622], ["N", 0.0001, 0.0453, 0.9619], ["O", 0.2934, 0.1494, 0.9661], ["N", 0.1896, 0.0198, 0.6791], ["O", 0.1857, 0.3288, 0.9684], ["O", 0.8072, 0.493, 0.7619], ["N", 0.4953, 0.004, 0.9643], ["Si", 0.6327, 0.149, 0.9491], ["O", 0.3673, 0.9621, 0.7684], ["Si", 0.6858, 0.0059, 0.8365], ["N", 0.9342, 0.3434, 0.7127], ["N", 0.4823, 0.5163, 0.9603], ["Si", 0.6496, 0.8824, 0.8992], ["O", 0.8467, 0.133, 0.624], ["O", 0.7037, 0.0597, 0.6741], ["O", 0.0579, 0.2903, 0.854], ["O", 0.4902, 0.604, 0.8341], ["N", 0.7055, 0.84, 0.9631], ["Hf", 0.4402, 0.4177, 0.8072], ["O", 0.4742, 0.1011, 0.664], ["O", 0.6292, 0.4946, 0.908], ["Si", 0.3615, 0.5544, 0.7532], ["O", 0.749, 0.9013, 0.827], ["Hf", 0.6657, 0.6435, 0.9398], ["Si", 0.3976, 0.685, 0.6765], ["N", 0.6112, 0.1633, 0.9135], ["Si", 0.8045, 0.6167, 0.7822], ["Si", 0.8953, 0.607, 0.6468], ["Si", 0.9277, 0.3193, 0.8452], ["O", 0.7356, 0.7479, 0.7165], ["O", 0.2945, 0.8985, 0.7136], ["Si", 0.8708, 0.8609, 0.7373], ["O", 0.2115, 0.7341, 0.814], ["O", 0.1176, 0.0532, 0.88], ["Hf", 0.7629, 0.3229, 0.7365], ["Si", 0.0312, 0.4996, 0.9307], ["N", 0.5277, 0.6292, 0.6738], ["N", 0.3696, 0.3222, 0.8527], ["O", 0.8605, 0.0079, 0.7362], ["O", 0.8133, 0.6424, 0.9643], ["O", 0.5106, 0.8305, 0.9199], ["O", 0.3143, 0.4378, 0.7798], ["Hf", 0.7272, 0.3752, 0.8965], ["O", 0.6282, 0.3931, 0.8588], ["O", 0.0057, 0.0155, 0.621], ["O", 0.2923, 0.633, 0.6229], ["O", 0.194, 0.6298, 0.9214], ["Si", 0.0461, 0.6456, 0.8268], ["N", 0.1561, 0.3489, 0.6282], ["Hf", 0.1899, 0.2619, 0.8781], ["O", 0.195, 0.8487, 0.6222], ["Si", 0.555, 0.005, 0.6566], ["Si", 0.2075, 0.9906, 0.7162], ["O", 0.5516, 0.0139, 0.6218], ["N", 0.6192, 0.9709, 0.8719], ["O", 0.8476, 0.7806, 0.7681], ["Si", 0.5661, 0.6601, 0.71], ["O", 0.6484, 0.1006, 0.7385], ["O", 0.804, 0.9985, 0.9154], ["O", 0.6166, 0.3362, 0.7149], ["Si", 0.4709, 0.2273, 0.6438], ["O", 0.1852, 0.8306, 0.9644], ["O", 0.6579, 0.7351, 0.8943], ["N", 0.4646, 0.7327, 0.7663], ["O", 0.3566, 0.4922, 0.8949], ["N", 0.0217, 0.8917, 0.7198], ["N", 0.1189, 0.2676, 0.6923], ["N", 0.6362, 0.5727, 0.7941], ["O", 0.0107, 0.4982, 0.9654], ["O", 0.6737, 0.3047, 0.9643], ["O", 0.8463, 0.3291, 0.8731], ["O", 0.7089, 0.8501, 0.6232], ["Hf", 0.3366, 0.8298, 0.9387], ["O", 0.8601, 0.6815, 0.6201], ["Hf", 0.194, 0.9345, 0.866], ["O", 0.9923, 0.4716, 0.828], ["O", 0.7931, 0.1362, 0.9629], ["Hf", 0.3543, 0.9414, 0.809], ["Hf", 0.5999, 0.7473, 0.8017], ["O", 0.057, 0.7234, 0.858], ["Si", 0.4795, 0.2483, 0.8453], ["N", 0.915, 0.9856, 0.6704], ["Hf", 0.1732, 0.1948, 0.6545], ["Si", 0.5104, 0.0357, 0.8865], ["Si", 0.171, 0.1798, 0.9524], ["Hf", 0.4644, 0.9073, 0.7405], ["O", 0.2274, 0.2546, 0.9218], ["N", 0.4662, 0.5114, 0.7304], ["N", 0.0051, 0.7412, 0.6695], ["Si", 0.8521, 0.9902, 0.6367], ["O", 0.727, 0.5314, 0.6611], ["O", 0.5429, 0.9384, 0.8155], ["N", 0.4186, 0.8383, 0.6636], ["O", 0.2145, 0.5096, 0.7338], ["O", 0.6205, 0.3039, 0.6239], ["Si", 0.5652, 0.5136, 0.6552], ["Hf", 0.5302, 0.5287, 0.8726], ["Si", 0.8284, 0.0008, 0.9497], ["O", 0.9008, 0.5124, 0.9174], ["O", 0.2979, 0.1418, 0.7329], ["Si", 0.1199, 0.4215, 0.705], ["O", 0.3314, 0.6611, 0.9658], ["N", 0.4464, 0.0877, 0.8581], ["Si", 0.1505, 0.5022, 0.6405], ["N", 0.9937, 0.5176, 0.6302], ["O", 0.9278, 0.6587, 0.8069], ["N", 0.3202, 0.1694, 0.6242], ["O", 0.4708, 0.749, 0.7103], ["O", 0.3415, 0.9263, 0.8999], ["Hf", 0.8829, 0.1274, 0.7014], ["O", 0.8003, 0.175, 0.8285], ["Hf", 0.4305, 0.3215, 0.7124], ["O", 0.4805, 0.2486, 0.8102], ["O", 0.2116, 0.9863, 0.8263], ["N", 0.2091, 0.5543, 0.6762], ["Hf", 0.2869, 0.4896, 0.935]]}, "definitions": "The barrier for holes is the channel's valence edge less the insulator's, and that for electrons is the insulator's conduction edge less the channel's. By our own rule, the glass's valence edge passes over one filled level for every 20 anions, which in oxides usually puts it 0.2 to 0.7 eV under the highest, and with nitrogen can put it further. Its conduction edge passes over up to as many empty levels that are spread over fewer than ten atoms.", "run_times": ["r²SCAN and HSE06 on the channel's crystal (8 atoms): 8 s on 16 vCPUs (Intel Xeon).", "melt, quench and vibrations of the glass with PET-MAD, 6 runs (115 atoms): 2,382 to 3,202 s each on 4 vCPUs (AMD EPYC).", "r²SCAN relaxation of the glass in the DFT code, 6 runs (115 atoms): 391 to 958 s each on 16 vCPUs (Intel Xeon).", "levels of the glass in the DFT code, once with HSE06 and twice with dielectric-dependent PBE0, 6 runs (115 atoms): 568 to 1,178 s each on 16 vCPUs (Intel Xeon).", "melt and quench of the insulator on the channel with PET-MAD, 10 runs (288 atoms): 1,034 to 2,048 s each on 16 vCPUs (AMD EPYC, Intel Xeon).", "r²SCAN relaxation of the stack in the DFT code, 10 runs (384 atoms): 244 to 732 s each on 16 vCPUs (Intel Xeon)."]}